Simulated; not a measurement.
{"material": "amorphous SiO₂/largely crystalline HfO₂ with an oxide layer of 50% Ag and 50% Ba", "family": "dipole layers between amorphous silica and largely crystalline hafnia", "design": {"dopant": "Ag", "codopant": "Ba", "share": 50}, "added_cations_1e14_per_cm2": {"Ag": 3.63, "Ba": 3.63}, "method": "Learned potentials made this structure. NEP89 quenched the two films, and PET-MAD relaxed them, and then, with every mass set to 25 u, melted the middle of the stack at 5000 K, held it at 3200 K for 4.5 ps, cooled it to 1400 K in 9 ps and then to 100 K, and relaxed it. r²SCAN at 500 eV (PAW, Γ point, dipole correction) then relaxed it for up to 12 steps, towards 0.12 eV/Å. Atoms tagged 0 stayed where the potentials put them, and those tagged 2 moved as one body. The undoped stacks' and crystalline oxides' values were calculated beforehand in the DFT code, with the same PAW files. A threshold shift is the vacuum step of a blank, which is the same stack with a layer of HfO₂, less this stack's.", "check_against_measurements": "This method missed its check: for six elements, differences between mean shifts were 0.32 V off, where 0.25 was allowed and predicting no change gives 0.44. That supports a large change's direction, and not its size. The other quantities are unchecked. No measured shift was compared for Ag. No measured shift was compared for Ba.", "limits": "There is no silicon channel, gate metal or fixed charge, and the layer was put at the interface by hand. The potentials have no explicit long-range electrostatics. PET-MAD's energies favour large dipoles more than r²SCAN's do, so it probably exaggerates differences between layers. The slab's free faces can set its gap. The melt's height is fixed by an assumed volume for each oxide, which the added thickness mostly repeats.", "note": "This is one small glass. Its step scatters from glass to glass by 0.6 to 1.2 V, depending on the layer, so only the mean of many is a prediction. A state's shares are as the DFT code divides it among the atoms, and another division would give other shares.", "zero_of_the_shifts": "The blank only adds HfO₂ to HfO₂, which should shift nothing, yet its vacuum step lies 0.26 ± 0.05 V from that of the stack with no layer, for an unknown cause. So the zero of these shifts is unsure by about that much, and those from the blank were mostly more negative than the measured ones.", "threshold_shift_of_all_cells_V": {"mean": -1.157, "standard_error": 0.089, "cells": 121, "mean_from_the_stack_with_no_layer": -0.899}, "r2SCAN": {"vacuum_step_hafnia_less_silica_eV": -0.647, "slab_gap_eV": 2.234, "highest_filled_state_shares": {"Si": 0.01, "O": 0.49, "Hf": 0.01, "Ba": 0.01, "Ag": 0.48}, "lowest_empty_state_shares": {"Si": 0.04, "O": 0.4, "Hf": 0.01, "Ba": 0.03, "Ag": 0.52}, "threshold_shift_V": -1.495, "largest_force_left_eV_per_angstrom": 0.395, "dopants": {"Ag": {"effective_coordination_number": 3.21, "oxygen_bond_angstrom": 2.342, "share_of_its_oxygens_on_Si": 0.6, "share_of_its_oxygens_on_Hf": 0.4}, "Ba": {"effective_coordination_number": 5.38, "oxygen_bond_angstrom": 2.721, "share_of_its_oxygens_on_Si": 0.67, "share_of_its_oxygens_on_Hf": 0.5}}, "Si_O_Si_bridges": 43, "oxygens_on_one_Si": 11, "O_O_bonds": 0}, "structure_from_the_learned_potentials": {"cell_angstrom": [10.5, 10.5, 29.0], "elements": "Si Si O O O Si O Si Si O O Si O O Si O O O O O O Si O O Si Si Si Si O O O Si O O O O Si O Si O O O O O Si O O O Si O O Si O Si O O Si O O O Si O Si O O O O O Si O Si O Hf O Hf O O O O O O O O O Hf Hf Hf Hf O O O O O O O Hf Hf Hf O O O O O Hf Hf O O O O Hf O Hf O O O Hf O Hf Hf O Hf O O Hf O O O O Hf Hf Hf O Hf O O O O O Hf O Hf O O O O O Ba Ba Ag Ag Ba Ag O Ag O O O Ba", "tags": "11010011101110000100101101000010011000100000001101111100010111110011101111111111112121212122211211222122222122221212212212121221212111212111122211111111111111", "positions_angstrom": [[1.812, 4.932, 11.356], [5.75, 7.559, 9.504], [6.332, 1.3, 5.199], [3.482, 4.293, 10.827], [5.314, 8.679, 8.406], [4.929, 1.329, 6.052], [4.539, 1.99, 11.699], [7.701, 3.835, 10.545], [9.982, 7.191, 14.724], [9.841, 3.925, 6.926], [4.032, 6.237, 14.665], [9.08, 1.146, 11.688], [1.125, 3.396, 11.454], [1.359, 10.039, 5.445], [8.41, 9.022, 7.393], [3.289, 8.158, 5.626], [5.456, 6.79, 6.422], [8.339, 5.086, 11.364], [3.045, 9.826, 7.638], [9.927, 9.384, 6.964], [4.451, 6.719, 10.059], [8.284, 3.799, 7.387], [2.414, 1.466, 10.19], [9.519, 1.265, 13.212], [10.483, 0.13, 6.09], [9.344, 6.258, 11.888], [7.74, 1.018, 5.973], [6.879, 6.454, 7.116], [4.402, 2.863, 6.132], [0.426, 1.409, 6.961], [10.428, 1.09, 10.75], [3.821, 6.833, 6.405], [3.861, 0.31, 5.362], [7.794, 10.336, 17.992], [7.09, 1.702, 15.425], [8.003, 7.577, 6.788], [0.567, 2.962, 7.352], [3.082, 6.84, 7.883], [1.008, 2.228, 10.323], [7.867, 2.301, 6.96], [8.279, 9.181, 8.985], [9.19, 0.723, 5.219], [6.716, 6.516, 8.736], [3.444, 5.372, 5.778], [4.472, 10.071, 8.412], [1.948, 3.514, 6.778], [8.196, 2.408, 11.153], [4.421, 10.435, 9.974], [2.856, 9.693, 6.008], [0.342, 5.738, 11.766], [6.11, 3.868, 16.393], [3.372, 5.774, 9.124], [6.56, 8.258, 10.728], [7.449, 2.909, 16.382], [8.104, 3.951, 8.979], [0.556, 2.949, 8.97], [3.469, 4.04, 6.728], [0.466, 6.021, 15.218], [7.447, 10.14, 6.755], [8.286, 10.198, 11.441], [4.739, 3.611, 11.578], [3.152, 10.322, 12.248], [3.568, 4.837, 13.982], [1.949, 5.786, 9.926], [3.98, 4.497, 8.233], [5.157, 0.792, 7.586], [2.424, 5.266, 12.863], [6.098, 3.91, 10.758], [3.608, 0.816, 11.072], [7.414, 4.981, 6.692], [8.098, 8.838, 10.559], [9.093, 7.668, 11.082], [7.57, 6.514, 19.692], [9.372, 0.101, 19.926], [7.627, 1.189, 19.612], [5.796, 5.416, 19.949], [5.865, 0.164, 19.663], [7.578, 5.059, 18.22], [5.987, 9.118, 16.177], [3.96, 10.439, 17.951], [0.593, 10.33, 18.079], [9.318, 2.668, 19.992], [2.359, 9.626, 23.793], [9.378, 7.928, 20.115], [2.357, 2.941, 22.267], [2.363, 3.941, 18.57], [5.856, 8.19, 22.273], [9.379, 9.111, 18.477], [4.107, 6.787, 21.787], [5.849, 2.666, 20.09], [9.358, 9.622, 23.798], [7.606, 9.309, 21.98], [2.356, 1.565, 23.74], [0.679, 7.866, 18.158], [2.374, 2.678, 20.137], [4.109, 0.276, 23.364], [2.347, 9.208, 18.523], [9.448, 3.984, 18.369], [2.357, 6.816, 23.742], [0.607, 9.309, 21.977], [0.61, 6.788, 21.786], [7.473, 2.507, 18.03], [0.607, 4.059, 21.974], [5.857, 2.942, 22.267], [7.608, 0.275, 23.366], [2.355, 4.374, 23.794], [7.605, 6.789, 21.786], [0.68, 5.103, 18.082], [4.106, 1.538, 21.783], [7.608, 5.525, 23.366], [0.61, 1.537, 21.782], [9.357, 2.941, 22.267], [9.405, 5.423, 19.856], [5.858, 4.37, 23.796], [4.01, 7.901, 18.087], [4.107, 5.525, 23.368], [7.608, 1.537, 21.783], [5.867, 9.186, 18.104], [0.608, 5.525, 23.365], [9.358, 6.812, 23.74], [0.591, 1.263, 19.621], [4.108, 4.06, 21.979], [2.354, 0.159, 19.935], [9.357, 8.191, 22.271], [0.313, 8.456, 14.103], [4.11, 9.312, 21.976], [9.357, 1.561, 23.736], [4.828, 4.163, 13.12], [2.358, 8.192, 22.27], [4.121, 1.249, 19.617], [0.608, 0.276, 23.363], [5.802, 7.929, 20.079], [4.126, 6.612, 19.667], [0.691, 2.644, 18.143], [5.857, 9.619, 23.801], [2.364, 5.408, 19.967], [9.358, 4.372, 23.794], [2.376, 7.955, 20.137], [5.762, 3.99, 18.501], [4.058, 5.155, 18.093], [0.628, 6.519, 19.668], [5.858, 1.56, 23.734], [7.608, 4.06, 21.977], [5.854, 6.811, 23.742], [4.047, 2.637, 18.115], [7.57, 7.832, 18.193], [4.483, 1.667, 15.588], [8.23, 10.087, 14.85], [2.31, 6.377, 16.58], [2.348, 7.6, 14.132], [6.56, 6.56, 15.775], [1.031, 9.901, 12.665], [9.005, 6.518, 13.482], [3.388, 8.21, 11.577], [2.923, 3.709, 14.947], [8.922, 7.78, 15.785], [8.916, 3.613, 16.289], [0.254, 3.674, 14.285]]}, "structure_after_r2SCAN": {"cell_angstrom": [10.5, 10.5, 29.0], "elements": "Si Si O O O Si O Si Si O O Si O O Si O O O O O O Si O O Si Si Si Si O O O Si O O O O Si O Si O O O O O Si O O O Si O O Si O Si O O Si O O O Si O Si O O O O O Si O Si O Hf O Hf O O O O O O O O O Hf Hf Hf Hf O O O O O O O Hf Hf Hf O O O O O Hf Hf O O O O Hf O Hf O O O Hf O Hf Hf O Hf O O Hf O O O O Hf Hf Hf O Hf O O O O O Hf O Hf O O O O O Ba Ba Ag Ag Ba Ag O Ag O O O Ba", "tags": "11010011101110000100101101000010011000100000001101111100010111110011101111111111112121212122211211222122222122221212212212121221212111212111122211111111111111", "positions_angstrom": [[1.632, 5.015, 11.298], [5.711, 7.538, 9.498], [6.332, 1.3, 5.199], [3.438, 4.33, 10.61], [5.314, 8.679, 8.406], [4.929, 1.329, 6.052], [4.42, 1.997, 11.604], [7.632, 3.894, 10.524], [10.024, 7.265, 14.586], [9.841, 3.925, 6.926], [4.003, 5.965, 14.664], [8.958, 1.175, 11.652], [1.07, 3.429, 11.435], [1.359, 10.039, 5.445], [8.41, 9.022, 7.393], [3.289, 8.158, 5.626], [5.456, 6.79, 6.422], [8.138, 5.207, 11.356], [3.045, 9.826, 7.638], [9.927, 9.384, 6.964], [4.421, 6.718, 10.063], [8.284, 3.799, 7.387], [2.278, 1.373, 10.232], [9.42, 1.141, 13.172], [10.483, 0.13, 6.09], [9.208, 6.358, 11.821], [7.74, 1.018, 5.973], [6.879, 6.454, 7.116], [4.402, 2.863, 6.132], [0.426, 1.409, 6.961], [10.277, 1.154, 10.698], [3.821, 6.833, 6.405], [3.861, 0.31, 5.362], [7.28, 9.843, 17.334], [6.61, 1.336, 14.746], [8.003, 7.577, 6.788], [0.567, 2.962, 7.352], [3.082, 6.84, 7.883], [0.932, 2.233, 10.333], [7.867, 2.301, 6.96], [8.279, 9.181, 8.985], [9.19, 0.723, 5.219], [6.716, 6.516, 8.736], [3.444, 5.372, 5.778], [4.472, 10.071, 8.412], [1.948, 3.514, 6.778], [8.148, 2.531, 11.264], [4.338, 10.395, 9.983], [2.856, 9.693, 6.008], [0.158, 5.727, 11.698], [5.616, 3.434, 15.811], [3.343, 5.727, 9.167], [6.516, 8.251, 10.732], [6.96, 2.496, 15.765], [8.104, 3.951, 8.979], [0.556, 2.949, 8.97], [3.469, 4.04, 6.728], [0.125, 5.857, 14.997], [7.447, 10.14, 6.755], [8.111, 10.272, 11.368], [4.65, 3.606, 11.387], [3.095, 10.309, 12.319], [3.44, 4.746, 13.773], [1.854, 5.859, 9.885], [3.98, 4.497, 8.233], [5.157, 0.792, 7.586], [2.397, 5.445, 12.679], [6.029, 3.866, 10.597], [3.51, 0.763, 11.079], [7.414, 4.981, 6.692], [8.022, 8.88, 10.525], [9.076, 7.756, 10.994], [7.072, 6.069, 19.068], [8.889, -0.361, 19.243], [7.144, 0.682, 18.972], [5.313, 4.938, 19.352], [5.375, -0.331, 19.013], [7.088, 4.593, 17.629], [5.457, 8.672, 15.499], [3.476, 9.975, 17.308], [0.155, 9.864, 17.449], [8.821, 2.182, 19.389], [1.862, 9.136, 23.167], [8.854, 7.444, 19.418], [1.86, 2.452, 21.641], [1.861, 3.46, 17.993], [5.36, 7.701, 21.647], [8.938, 8.629, 17.711], [3.611, 6.298, 21.161], [5.367, 2.171, 19.456], [8.862, 9.133, 23.172], [7.11, 8.82, 21.354], [1.86, 1.076, 23.114], [0.266, 7.381, 17.587], [1.869, 2.185, 19.516], [3.613, -0.213, 22.739], [1.875, 8.738, 17.922], [8.924, 3.51, 17.821], [1.861, 6.327, 23.117], [0.111, 8.82, 21.351], [0.114, 6.299, 21.16], [7.03, 2.028, 17.385], [0.11, 3.57, 21.349], [5.361, 2.453, 21.642], [7.112, -0.214, 22.74], [1.858, 3.885, 23.168], [7.109, 6.3, 21.161], [0.155, 4.601, 17.507], [3.61, 1.049, 21.158], [7.111, 5.036, 22.74], [0.113, 1.048, 21.156], [8.861, 2.452, 21.641], [8.895, 4.932, 19.28], [5.362, 3.881, 23.17], [3.548, 7.438, 17.496], [3.61, 5.036, 22.742], [7.112, 1.048, 21.157], [5.371, 8.697, 17.451], [0.112, 5.036, 22.739], [8.861, 6.323, 23.114], [0.102, 0.77, 18.99], [3.611, 3.57, 21.353], [1.878, -0.322, 19.327], [8.861, 7.702, 21.645], [0.62, 8.315, 14.02], [3.614, 8.823, 21.35], [8.861, 1.072, 23.11], [4.74, 4.197, 12.898], [1.862, 7.703, 21.644], [3.642, 0.763, 18.99], [0.112, -0.213, 22.737], [5.332, 7.453, 19.462], [3.639, 6.135, 19.072], [0.188, 2.156, 17.498], [5.36, 9.13, 23.176], [1.86, 4.925, 19.376], [8.862, 3.883, 23.168], [1.909, 7.473, 19.534], [5.257, 3.525, 17.904], [3.559, 4.67, 17.542], [0.125, 6.036, 19.066], [5.362, 1.07, 23.109], [7.112, 3.57, 21.351], [5.358, 6.322, 23.116], [3.553, 2.167, 17.505], [7.006, 7.295, 17.473], [3.99, 1.227, 14.972], [7.554, 9.668, 14.297], [2.011, 5.919, 16.179], [2.725, 7.772, 14.353], [6.541, 6.001, 15.216], [0.848, 10.337, 13.016], [8.887, 6.818, 13.368], [3.236, 8.147, 11.63], [2.677, 3.514, 14.493], [9.007, 8.0, 15.639], [8.381, 3.29, 15.674], [0.052, 3.48, 14.184]]}, "run_times": ["melt and quench of 2 cells with the learned potential PET-MAD, 64 runs (158 atoms): 1,926 to 5,491 s each on 4 vCPUs (AMD EPYC, Intel Xeon).", "r²SCAN relaxation, 122 runs (158 atoms): 113 to 1,238 s each on 16 vCPUs (AMD EPYC, Intel Xeon).", "HSE06 single point, 3 runs (158 atoms): 436 to 869 s each on 16 vCPUs (AMD EPYC, Intel Xeon)."]}